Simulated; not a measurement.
{"formula": "Cd4As2I3", "space_group": "Pa-3", "property": "a calculation that gave no result", "of": "relaxed structure and ground state", "method": {"name": "r²SCAN-L", "program": "VASP 6.6.1", "in_general": "The crystal is relaxed with density functional theory in VASP, a plane-wave PAW code, using r²SCAN-L, a meta-GGA functional that takes the density's Laplacian in place of the orbitals' kinetic energy, with spin. DFT starts from a learned potential's guess (PET-MAD or PET-OMat) where that lies near the starting structure, and from the starting structure too where the guess goes far. A few collinear magnetic orders are tried wherever a moment survives, and the relaxation keeps the starting symmetry unless such an order lowers it. All this is at 0 K, for perfectly ordered crystals, without zero-point energy, spin–orbit coupling, a Hubbard U or long-range dispersion forces. VASP gives the energies, forces and stresses, and our own optimiser moves the atoms and the cell, with the stress corrected for the finite cutoff. With moments it converges badly in VASP at these settings. In our tests on 16 small magnets a tenth of its runs failed, and only four crystals had a result after four or more hours on 16 CPUs. Four elements that it doesn't take here converged in it to energies that seem too low by over 0.1 eV per atom, and a compound could do the same."}, "notes": ["Its times may leave out other runs that it had begun."], "structure": {"relaxed_in": null, "starting_structure": "a measured one from the Crystallography Open Database", "before_relaxation": {"space_group": "Pa-3", "cell": {"a": 12.993}, "sites": [["Cd", "8c", 0.2176, 0.2176, 0.2176], ["Cd", "24d", 0.0048, 0.2417, 0.5341], ["As", "8c", 0.1033, 0.1033, 0.1033], ["As", "8c", 0.4467, 0.4467, 0.4467], ["I", "24d", 0.0631, 0.7433, 0.6862]]}}, "notes_on_the_results": {"notes": ["It was stopped before it finished."]}, "run_times": {"this_calculation": ["The learned potential PET-MAD, first guess at the structure, which DFT may not use (72 atoms): 12 s on 4 vCPUs (Intel Xeon).", "VASP, r²SCAN-L single point, 2 runs (72 atoms): 50 min (4 k-points, spin-polarised, light settings) and 2.8 h (3×3×3 k-mesh) on 16 vCPUs.", "The learned potential PET-OMat, finite-difference Hessian to precondition DFT's relaxation, 2 runs (72 atoms): 12 s each on 4 vCPUs.", "VASP, r²SCAN-L relaxation (72 atoms, 4 k-points, 4 steps): 1.8 h on 32 vCPUs (AMD EPYC).", "VASP, r²SCAN-L relaxation, unfinished (72 atoms, 3×3×3 k-mesh): 10 h on 32 vCPUs (AMD EPYC).", "Together these used 434 vCPU-hours."]}}